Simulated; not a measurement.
{"formula": "ZnCrO3", "space_group": "C2/c", "property": "band gap", "method": {"name": "HSE06, without phonons or spin–orbit coupling", "program": "dft", "known_error": "In our tests on 44 magnetic insulators of 3d metals, HSE06 missed the measured gap, mostly an edge of absorption, by 0.7 eV on average, and was usually too wide."}, "notes": ["The least direct gap is taken within one spin.", "HSE06's band edges were sought on its k-mesh, at points where the ground state's bands lie at or near their edges, and where its own levels pointed to a narrower gap. So a place that symmetry doesn't fix is usually taken from those bands, and is only rough.", "HSE06 can hold up moments and open a false gap in a compound that is really a metal, as many with one d electron or a mixed valence are.", "Coordinates of k are in the reciprocal axes of the conventional cell.", "The remaining notes are on the crystal's structure and ground state.", "r²SCAN+U can choose the wrong magnetic order, or give one to a crystal that really has none."], "structure": {"cell": {"a": 9.694, "b": 8.497, "c": 5.152, "beta": 96.73}, "sites": [["Zn", "8f", 0.1969, 0.0963, 0.309], ["Cr", "4e", 0, 0.4031, 0.25], ["Cr", "4e", 0, 0.7696, 0.25], ["O", "8f", 0.1005, 0.415, 0.6093], ["O", "8f", 0.1032, 0.2602, 0.0982], ["O", "8f", 0.1291, 0.1007, 0.6488]], "relaxed_in": "r²SCAN+U (U = 1 eV on Cr)", "starting_structure": "a calculated one from the Alexandria database"}, "values": {"band_gap_eV": 1.72, "gap_type": "indirect", "valence_top_at": "zone-boundary point k = (1, 0, 0)", "conduction_bottom_at": "Γ", "least_direct_gap_eV": 1.77, "least_direct_gap_at": "near k = (0, 0.67, 0)", "sizes_of_the_largest_moments_within_atomic_spheres_μB": {"Cr": 1.71}}, "ground_state": {"method": "r²SCAN+U", "program": "dft", "energy_above_hull_meV_per_atom": 78, "band_gap_eV": 0.21, "magnetic_order": "ferromagnetic"}, "notes_on_the_results": {"notes": ["Both edges belong to the majority spin."]}, "run_times": {"this_property": ["HSE06 single point with band energies, 2 runs (20 atoms, 36 k-points, bands at 7 k-points, spin-polarised): 54 to 62 s each on 16 vCPUs (AMD EPYC)."]}}